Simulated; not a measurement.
{"formula": "Na2IrTeO6", "space_group": "R3", "property": "orbital make-up of the electronic states", "method": {"name": "r²SCAN, with Löwdin's projections of the states", "program": "our DFT code", "known_error": "In our tests on 61 crystals, our DFT code and VASP agreed within 0.05 eV on a centre and 1 point on a share nine times in ten, but another choice of orbitals often changes a share by 10 to 60% of itself, and typically moves a centre by 0.1 eV, or by 0.3 for an early metal's d and 0.7 for a metal's p."}, "notes": ["Our DFT code projects the states on free atoms' orbitals, made orthogonal by Löwdin's method, and our own script averages over energy, so counts and shares are approximate.", "A shell's centre is the mean energy of the middle 80% of its filled states, over all its element's atoms, and its marks are the means around their 10% and 90% points. Its count includes its share of the bonds, so a formally empty shell has one too.", "What a shell has below the lowest energy that is counted, as in the 2s bands of N, O and F, is left out, so its count can be short.", "Energies are from the valence-band top, and states are counted down to −12 eV, or −17 for Te 5s. A shell may have gaps between its marks, so its centre is a mean and needn't be a level. Weight in a distant band can pull a mark far out, and the centre too.", "The shares of the highest filled and the lowest empty state are means over any states that are degenerate with them. Those within 0.3 eV can differ, since a flatter band nearby can outweigh that state.", "The rest of the states lies in shells that aren't named, such as most elements' outer s, or in no orbital, as between the atoms. Most metals' empty p shells aren't projected on, so their neighbours' counts and shares take in part of that weight.", "These states are calculated without spin–orbit coupling, which would split Ir 5d and Te 5p.", "The remaining notes are on the crystal's structure and ground state.", "The magnetic orders were compared without spin–orbit coupling, which is strong on Ir, and can change which is lowest.", "r²SCAN can choose the wrong magnetic order, or give one to a crystal that really has none."], "caution": "The crystal's structure or ground state is in some doubt; see the notes after the results.", "values": {"filled_shells": {"Ir 5d": {"electrons_per_atom": 6.7, "centre_eV": -3.32, "lower_mark_eV": -7.1, "upper_mark_eV": -0.2}, "Te 5s": {"electrons_per_atom": 0.8, "centre_eV": -10.5, "lower_mark_eV": -11.1, "upper_mark_eV": -4.4}, "Te 5p": {"electrons_per_atom": 1.3, "centre_eV": -6.71, "lower_mark_eV": -7.5, "upper_mark_eV": -3.5}, "O 2p": {"electrons_per_atom": 5.0, "centre_eV": -4.06, "lower_mark_eV": -7.0, "upper_mark_eV": -1.9}}, "shares_within_0.3_eV_of_the_valence_band_top_percent": {"Ir 5d": 58, "O 2p": 39, "Te 5p": 1, "the rest": 2}, "shares_within_0.3_eV_of_the_conduction_band_bottom_percent": {"Ir 5d": 61, "O 2p": 35, "Te 5p": 1, "Te 5s": 1, "the rest": 2}, "shares_of_the_highest_filled_state_percent": {"Ir 5d": 58, "O 2p": 39, "Te 5p": 1, "the rest": 2}, "shares_of_the_lowest_empty_state_percent": {"Ir 5d": 63, "O 2p": 32, "Te 5p": 2, "Te 5s": 1, "the rest": 2}, "other_spins_edge_below_the_valence_band_top_eV": 0.2, "other_spins_edge_above_the_conduction_band_bottom_eV": 1.61, "top_and_bottom_have_opposite_spins": false}, "structure": {"cell": {"a": 5.28, "c": 15.754}, "sites": [["Na", "3a", 0, 0, 0], ["Na", "3a", 0, 0, 0.2809], ["Ir", "3a", 0, 0, 0.4754], ["Te", "3a", 0, 0, 0.8018], ["O", "9b", 0.0004, 0.3777, 0.0693], ["O", "9b", 0.0509, 0.7029, 0.5414]], "relaxed_in": "r²SCAN", "starting_structure": "a calculated one, made by putting other elements into a structure from the Materials Project or the Crystallography Open Database and relaxing it with the learned potential PET-OMat"}, "ground_state": {"method": "r²SCAN", "program": "our DFT code", "energy_above_hull_meV_per_atom": 23, "magnetic_order": "ferromagnetic", "kind_of_order_is_decided_in_this_method": false}, "notes_on_the_results": {"notes": ["The remaining notes are on the crystal's structure and ground state.", "The magnetic order is undecided, since an order that lay near or below parallel spins in rougher runs has no final run on this structure.", "A distortion to a lower symmetry strains the crystal by up to 0.6% and shifts atoms by up to 0.06 Å, which is averaged out in the structure that is given.", "Without a U, the gap in r²SCAN of a compound with moments on an open d shell can be several times too narrow."]}, "run_times": {"this_property": ["Our DFT code, r²SCAN single point with density of states (40 atoms, 60 k-points, 420-point k-mesh for the density of states, spin-polarised): 26 min on 16 vCPUs (Intel Xeon)."]}}